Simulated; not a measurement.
{"formula": "LiVCl4", "space_group": "P-1", "property": "magnetic ground state among collinear orders", "method": {"name": "r²SCAN+U+rVV10 (U = 1 eV on V)", "program": "dft", "known_error": "On oxides and halides with a U in our tests, it told rightly whether a magnet has a net moment or is an antiferromagnet in 158 of 184, missed measured ordered moments by 0.3 μB on average, and gave an order to 10 of 11 that really have none. Its competing phases and elements may have used any of our builds. Put on one zero, their energies agreed within 0.13 meV per atom in nine of ten, but about one magnetic run in fifty ended in another state."}, "notes": ["The moments are spins alone, and a site's is that within a sphere whose radius is about 0.4 of its atom's shortest bond.", "The crystal's structure is within 0.1 Å of space group C2/m.", "In our tests on five chlorides and bromides, the gap in r²SCAN with a U was up to 1.5 eV too narrow.", "With a U, an order of the d orbitals can distort a crystal far more than it really does."], "caution": "Some of these results are doubtful; see the notes after them.", "values": {"magnetic_order": "antiferromagnetic", "kind_of_order_is_decided_in_this_method": true, "net_moment_μB_per_formula_unit": 0.0, "site_moments_μB": {"V": [1.73, -1.73]}, "list_of_orders": [{"order": "the ground state's order (spins opposed in all of the V–V pairs at 3.57 Å, none at 6.18 Å, all at 6.71 Å, none at 6.74 Å and none at 6.76 Å)", "energy_meV_per_magnetic_atom": -1.0}, {"order": "spins opposed in all of the V–V pairs at 3.57 Å, none at 6.18 Å, half at 6.71 Å, half at 6.74 Å and half at 6.76 Å", "energy_meV_per_magnetic_atom": -0.8}, {"order": "spins opposed in all of the V–V pairs at 3.57 Å, half at 6.18 Å, 3/4 at 6.71 Å, none at 6.74 Å and half at 6.76 Å", "energy_meV_per_magnetic_atom": -0.8}, {"order": "spins opposed in all of the V–V pairs at 3.57 Å, all at 6.18 Å, half at 6.71 Å, none at 6.74 Å and all at 6.76 Å", "energy_meV_per_magnetic_atom": -0.7}, {"order": "parallel spins", "energy_meV_per_magnetic_atom": 0}]}, "structure": {"cell": {"a": 3.543, "b": 6.184, "c": 6.704, "alpha": 62.83, "beta": 75.11, "gamma": 89.81}, "sites": [["Li", "1a", 0, 0, 0], ["V", "1e", 0.5, 0.5, 0], ["Cl", "2i", 0.1246, 0.7707, 0.7583], ["Cl", "2i", 0.3928, 0.7019, 0.2263]], "relaxed_in": "r²SCAN+U+rVV10 (U = 1 eV on V)", "starting_structure": "a calculated one from the Alexandria database"}, "ground_state": {"method": "r²SCAN+U+rVV10", "program": "dft", "energy_above_hull_meV_per_atom": 10}, "notes_on_the_results": {"notes": ["By their coarse meshes of k-points, the list's energies can be several meV off.", "The crystal's relaxation began in space group C2/m with 6 atoms in the primitive cell, and didn't keep that symmetry.", "Spins are opposed in all of the V–V pairs at 3.54 Å. The spins form alternating (101) layers, 3.4 Å apart.", "This is the lowest state found from 17 collinear starts. The list's distances and energies, per V, are from rougher runs with fewer k-points, on the structure relaxed from parallel spins. With the two compared states relaxed and with the full k-points, this state lies 2.5 meV per V below parallel spins. The list leaves out further states, from −0.7 up.", "The electrons with a U may settle in several states, and this is the lowest that a search found in this cell. The orbitals with a U have less symmetry than the starting structure, and the atoms were free to follow."]}}